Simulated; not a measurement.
{"formula": "Cs2InAcBr6", "space_group": "P2_1/c", "property": "Bader charges", "method": {"name": "r²SCAN+rVV10, with Bader's analysis of the density", "program": "our DFT code", "known_error": "In our tests on over 100 crystals, our DFT code's and VASP's mean charges of an element differed by 0.01 e in the median, and by about 0.3 e at most, in perchlorates, where our DFT code's match a calculation with all the electrons."}, "notes": ["A Bader charge is not an oxidation state: in a salt it's usually smaller, and in an alloy it also counts how the atoms share the space.", "Our own script averages the atoms' charges, and gives any maximum of the density on a bond between two like atoms of a non-metal or metalloid to those atoms.", "The values leave out spin–orbit coupling.", "The remaining notes are on the crystal's structure and ground state.", "The gap of a halide in r²SCAN+rVV10 is typically 25 to 35% too narrow, by our tests."], "structure": {"cell": {"a": 7.78, "b": 8.98, "c": 14.005, "beta": 121.44}, "sites": [["Cs", "4e", 0.2078, 0.0913, 0.7536], ["In", "2a", 0, 0, 0], ["Ac", "2d", 0.5, 0, 0.5], ["Br", "4e", 0.1297, 0.1725, 0.4548], ["Br", "4e", 0.2864, 0.7028, 0.4505], ["Br", "4e", 0.3569, 0.0277, 0.2548]], "relaxed_in": "r²SCAN+rVV10", "starting_structure": "a calculated one from the Alexandria database"}, "values": {"mean_charges_e": {"Cs": 0.85, "In": 0.75, "Ac": 2.15, "Br": -0.77}, "mean_basin_volumes_Å3": {"Cs": 40.3, "In": 30.9, "Ac": 25.4, "Br": 44.9}}, "ground_state": {"method": "r²SCAN+rVV10", "program": "our DFT code", "energy_above_hull_meV_per_atom": 67, "magnetic_order": "none"}, "notes_on_the_results": {"notes": ["The basins leave out 3% of the cell, where the density is under 0.001 electrons per bohr³."]}, "run_times": {"this_property": ["Our DFT code, r²SCAN+rVV10 single point with Bader charges (20 atoms, 48 k-points): 61 s on 16 vCPUs (Intel Xeon)."]}}